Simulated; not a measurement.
{"formula": "La6CoPd2", "space_group": "P2_1/c", "property": "electric field gradients and quadrupole couplings", "method": {"name": "r²SCAN", "program": "our DFT code", "known_error": "In our tests on 74 crystals, none a known magnet or with a U, 83 quadrupole couplings lay typically 10% from the measured ones, but small ones can be far off, and in four salts with nearly degenerate d orbitals Fe's Mössbauer splittings were mostly 1.6 to 3 times too large."}, "notes": ["The gradients are for atoms at rest. Vzz is the tensor's principal value of largest size. A coupling is the size of eQVzz/h, for the isotope's tabulated quadrupole moment Q (Stone, IAEA, INDC(NDS)-0833, 2021). A site's number counts its element's sites in the structure's order.", "The gradient at Pd is what is left of large parts that cancel. In our repeats of gradients over 0.3 × 10²¹ V/m² that passed our other checks, our DFT code's and VASP's sizes differed by over a quarter at 3 of 36 sites of Pd and 12 of 55 of Pt.", "At La1, La2, La3 and Pd, a coarser mesh of k-points may change the gradient by up to a quarter, or by 0.04 × 10²¹ V/m² where it is small.", "The gradients are those of the magnetic state, whose order, uneven filling of the orbitals or slight distortion can give a site a gradient or an asymmetry that the structure's symmetry forbids. Where it makes a site's atoms differ, the largest is given. An NQR line leaves out the hyperfine field of that order, which would split it.", "The remaining notes are on the crystal's structure and ground state.", "r²SCAN puts the magnetic metals Cr, Fe and Co too low in energy beside many of their compounds, so one that has been made can seem unstable, most of all where that element is among its competing phases."], "caution": "Some of these results are doubtful; see the notes after them.", "values": {"sites": {"La1": {"Vzz_1e21_V_per_m2": -5.39, "asymmetry": 0.24, "isotope": "139La", "quadrupole_coupling_size_MHz": 26.8, "highest_NQR_line_MHz": 5.72}, "La2": {"Vzz_1e21_V_per_m2": 4.54, "asymmetry": 0.4, "isotope": "139La", "quadrupole_coupling_size_MHz": 22.6, "highest_NQR_line_MHz": 4.77}, "La3": {"Vzz_1e21_V_per_m2": 5.76, "asymmetry": 0.76, "isotope": "139La", "quadrupole_coupling_size_MHz": 28.7, "highest_NQR_line_MHz": 5.77}, "Co": {"Vzz_1e21_V_per_m2": 5.12, "asymmetry": 0.23, "Vzz_axis": "towards a neighbouring La", "isotope": "59Co", "quadrupole_coupling_size_MHz": 52.0, "highest_NQR_line_MHz": 11.1}, "Pd": {"Vzz_1e21_V_per_m2": -7.43, "asymmetry": 0.8, "isotope": "105Pd", "quadrupole_coupling_size_MHz": 119, "highest_NQR_line_MHz": 32.4}}}, "structure": {"cell": {"a": 6.89, "b": 7.539, "c": 12.288, "beta": 120.7}, "sites": [["La", "4e", 0.1029, 0.0414, 0.2501], ["La", "4e", 0.2439, 0.68, 0.0707], ["La", "4e", 0.3694, 0.1757, 0.0613], ["Co", "2a", 0, 0, 0], ["Pd", "4e", 0.3234, 0.1117, 0.7703]], "relaxed_in": "r²SCAN", "starting_structure": "a calculated one from the Alexandria database"}, "ground_state": {"method": "r²SCAN", "program": "our DFT code", "energy_above_hull_meV_per_atom": 38, "magnetic_order": "ferromagnetic", "kind_of_order_is_decided_in_this_method": false}, "notes_on_the_results": {"notes": ["At Co, a coarser mesh of k-points changes the gradient by 7%.", "By Löwdin's projections, Co's d orbitals hold 7.98 electrons, and dxy + dx²−y² − (dxz + dyz)/2 − dz² is +0.01, with z along the axis of Vzz. These counts move charge from anions to cations, so they compare only between sites with like neighbours, and to about 0.03 electron. A positive imbalance makes Vzz more positive, but uneven p orbitals, which aren't counted, often outweigh it.", "The remaining notes are on the crystal's structure and ground state.", "The magnetic order is undecided, since a rougher run with opposed spins, which are slight within the atomic spheres, ended near or below parallel spins and wasn't followed up. DFT often gives a metal weak moments that the real one lacks, so this one's may not be real."]}, "run_times": {"this_property": ["Our DFT code, r²SCAN single point with electric field gradients, 2 runs (18 atoms, spin-polarised): 7.5 min (168 k-points) and 7.5 min (360 k-points) on 16 vCPUs (AMD EPYC).", "Our DFT code, r²SCAN single point, 2 runs (18 atoms, 168 k-points, spin-polarised): 3.8 to 6.2 min each on 16 vCPUs (AMD EPYC).", "Together these used 6.7 vCPU-hours."]}}